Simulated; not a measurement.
{"formula": "Sr2NiNbO6", "space_group": "I4/m", "property": "a calculation that gave no result", "of": {"calculation": "magnetocrystalline anisotropy", "settings": {"functional": "r2SCAN", "self-consistent": false}}, "method": {"name": "magnetocrystalline anisotropy, for the crystal as relaxed in r²SCAN+U (U = 2.4 eV on Ni)", "program": "dft"}, "notes": ["The remaining notes are on the crystal's structure and ground state.", "r²SCAN+U can choose the wrong magnetic order, or give one to a crystal that really has none."], "caution": "The crystal's structure or ground state is in some doubt; see the notes after the results.", "structure": {"cell": {"a": 5.453, "c": 8.112}, "sites": [["Sr", "4d", 0, 0.5, 0.25], ["Ni", "2a", 0, 0, 0], ["Nb", "2b", 0, 0, 0.5], ["O", "4e", 0, 0, 0.2571], ["O", "8h", 0.2145, 0.2768, 0]], "relaxed_in": "r²SCAN+U (U = 2.4 eV on Ni)", "starting_structure": "a calculated one, made by putting other elements into a structure from the Materials Project or the Crystallography Open Database and relaxing it with the learned potential PET-OMat"}, "ground_state": {"method": "r²SCAN+U", "program": "dft", "energy_above_hull_meV_per_atom": 8, "magnetic_order": "ferromagnetic", "kind_of_order_is_decided_in_this_method": false}, "notes_on_the_results": {"notes": ["The anisotropy is not settled, since the spins' response to spin–orbit coupling could not be solved.", "The remaining notes are on the crystal's structure and ground state.", "The magnetic order is undecided, since the lowest states are too close to rank with confidence.", "The Ni ions lie on a symmetry axis and, by a rough count from the net moment, may have their d level partly filled, and no run started from a Jahn–Teller distortion that alternates from ion to ion. So r²SCAN+U could have missed a gap that needs such a distortion, or an order of the orbitals or charges.", "The crystal comes out as a metal with its U, which suits insulators: a U favours moments, and an order of charges or orbitals that would open a gap can be missed."]}, "run_times": {"this_calculation": ["r²SCAN single point with force-theorem magnetic anisotropy, stopped by an error (10 atoms, 7×7×7 k-mesh, spin-polarised): 26 s on 16 vCPUs (AMD EPYC)."]}}